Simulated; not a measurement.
{"formula": "LiScSnF6", "space_group": "P312", "property": "relaxed structure and formation energy", "method": {"name": "r²SCAN", "program": "dft", "known_error": "On oxides and halides in our tests, it missed measured formation enthalpies by 0.07 eV per atom and volumes by 1% on average. Its competing phases and elements may have used any of our builds. Put on one zero, their energies agreed within 0.13 meV per atom in nine of ten, but about one magnetic run in fifty ended in another state."}, "notes": ["A learned potential took the relaxation's first steps, and DFT finished it. No distortion of lower symmetry was looked for, except any that an order of spins or orbitals brings, so the crystal may be unstable against one.", "The values with spin–orbit coupling rest on a further run, with no atom moved. All the others leave it out.", "The hull is built from a list of measured and predicted phases of these elements, in the same method. Most of those were relaxed by a learned potential and then loosely by DFT, which in a few left the potential's cell as it was.", "In our tests the cohesive energies of 22 transition metals missed by 0.4 eV per atom on average, and a compound carries its elements' errors in proportion.", "Through its 6 F, Li shares edges with 3 Sc, and corners with 6 Sn. Through its 6 F, Sc shares edges with 3 Li, and corners with 6 Sn. Through its 6 F, Sn shares corners with 6 Li and 6 Sc.", "Our list of phases has no other structure of this formula, so none was compared.", "The gap of a halide in r²SCAN is typically 25 to 35% too narrow, by our tests."], "values": {"formation_energy_eV_per_atom": -3.345, "energy_above_hull_meV_per_atom": 60, "cohesive_energy_eV_per_atom": 4.92, "band_gap_eV": 4.74, "gap_is_direct": false, "least_direct_gap_eV": 4.92, "density_g_per_cm3": 3.76, "volume_Å3_per_atom": 13.97, "magnetic_order": "none", "formation_energy_with_spin_orbit_eV_per_atom": -3.34, "band_gap_with_spin_orbit_eV": 4.69, "least_direct_gap_with_spin_orbit_eV": 4.83, "dimensions_of_bonding": 3, "is_polar": false, "nearest_neighbours_Å": {"Sc–F": 2.02, "Li–F": 2.03, "Sn–F": 2.42}, "neighbours": {"Li": "6 F at 2.03 Å [LiF₆ octahedron, angles 82 to 93°]", "Sc": "6 F at 2.02 Å [ScF₆ octahedron, angles 83 to 93°]", "Sn": "6 F at 2.42 Å [SnF₆ octahedron, angles 87 to 94°]", "F": "1 Sc at 2.02 Å, 1 Li at 2.03 Å and 1 Sn at 2.42 Å"}, "shortest_distances_of_other_pairs_Å": {"Li–Sc": 3.06}, "lowest_mixture_of_other_formulas": [{"formula": "LiScF4", "space_group": "I4_1/a", "share_of_atoms": 0.667, "formation_energy_eV_per_atom": -3.904, "structure_is_from": "the Materials Project"}, {"formula": "SnF2", "space_group": "Pbcn", "share_of_atoms": 0.333, "formation_energy_eV_per_atom": -2.406, "structure_is_from": "our own calculations"}], "energy_above_that_mixture_meV_per_atom": 60}, "structure": {"cell": {"a": 5.293, "c": 5.182}, "sites": [["Li", "1a", 0, 0, 0], ["Sc", "1c", "1/3", "2/3", 0], ["Sn", "1f", "2/3", "1/3", 0.5], ["F", "6l", 0.0303, 0.3359, 0.7851]], "relaxed_in": "r²SCAN", "before_relaxation": {"source": "a calculated one from the Alexandria database", "space_group": "P312", "cell": {"a": 5.389, "c": 5.214}, "sites": [["Li", "1a", 0, 0, 0], ["Sc", "1c", "1/3", "2/3", 0], ["Sn", "1f", "2/3", "1/3", 0.5], ["F", "6l", 0.0307, 0.3394, 0.7845]]}}, "notes_on_the_results": {"notes": ["The formation energy is relative to bcc Li, hcp Sc (ferromagnetic in r²SCAN, unlike the real metal; the moments lower that metal by about 40 meV per Sc atom), grey Sn and F₂ molecules.", "The SnF₂ in the mixture lies 4 meV per atom below a measured form, which is in space group C2/c (COD 1523455).", "No moments survive from a start with parallel spins.", "The band gap is indirect, from A to M. The least direct gap lies at M."]}, "run_times": {"relaxation_and_ground_state": ["The learned potential PET-MAD, first guess at the structure, which DFT may not use (9 atoms): 14 s on 4 vCPUs (AMD EPYC).", "r²SCAN single point, 2 runs (9 atoms): 5 s (4×4×4 k-mesh) and 10 s (81 k-points, spin-polarised) on 4 vCPUs (Intel Xeon).", "r²SCAN relaxation (9 atoms, 81 k-points, 7 steps): 24 s on 4 vCPUs (Intel Xeon).", "r²SCAN relaxation (9 atoms, 7×7×7 k-mesh, 2 steps): 6 s on 16 vCPUs (Intel Xeon).", "r²SCAN single point with band energies, 4 runs (9 atoms, 81 k-points): from 7 s (bands at 21 k-points) to 11 s (bands at 67 k-points) on 4 vCPUs (Intel Xeon), summing to 34 s.", "r²SCAN+SOC single point with band energies (9 atoms, 4×4×4 k-mesh, bands at 9 k-points): 10 s on 4 vCPUs (Intel Xeon).", "Together these used 8.1 vCPU-minutes."]}}